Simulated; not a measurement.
{"formula": "Ge3N4", "space_group": "P6_3/m", "property": "relaxed structure and ground state", "method": {"name": "optB86b-vdW", "program": "VASP 6.6.1", "in_general": "The crystal is relaxed with density functional theory in VASP, a plane-wave PAW code, using optB86b-vdW, a nonlocal van der Waals functional, with spin. DFT starts from a learned potential's guess (PET-MAD or PET-OMat) where that lies near the starting structure, and from the starting structure too where the guess goes far. A few collinear magnetic orders are tried wherever a moment survives, and the relaxation keeps the starting symmetry unless such an order lowers it. All this is at 0 K, for perfectly ordered crystals, without zero-point energy, spin–orbit coupling or a Hubbard U. VASP gives the energies, forces and stresses, and our own optimiser moves the atoms and the cell, with the stress corrected for the finite cutoff."}, "values": {"volume_Å3_per_atom": 12.54, "density_g_per_cm3": 5.18, "formation_energy_eV_per_atom": -0.151, "band_gap_eV": 1.98, "least_direct_gap_eV": 1.98, "magnetic_order": "none"}, "structure": {"cell": {"a": 8.088, "c": 3.098}, "sites": [["Ge", "6h", 0.1698, 0.4064, 0.25], ["N", "2c", "1/3", "2/3", 0.25], ["N", "6h", 0.3305, 0.3043, 0.25]], "relaxed_in": "optB86b-vdW", "starting_structure": "a calculated one from the Materials Project", "before_relaxation": {"space_group": "P6_3/m", "cell": {"a": 8.051, "c": 3.084}, "sites": [["Ge", "6h", 0.1709, 0.4063, 0.25], ["N", "2c", "1/3", "2/3", 0.25], ["N", "6h", 0.3304, 0.3031, 0.25]]}}, "notes_on_the_results": {"notes": ["Relaxed Ge₃N₄: space group P6_3/m, 14 atoms in the primitive cell, 12.54 Å³ per atom, 5.18 g/cm³", "Neighbours: Ge has 4 N (1 at 1.84, 2 at 1.85 and 1 at 1.86 Å) [GeN₄ tetrahedron, angles 104 to 114°]. N1 has 3 Ge at 1.84 Å. N2 has 3 Ge (2 at 1.85 and 1 at 1.86 Å). The shortest Ge–Ge distance is 3.10 Å.", "Formation energy: −0.151 eV per atom, from Ge (space group Fd-3m) and N₂ molecules.", "Magnetism: no moments survive from a start with parallel spins.", "Band gap (optB86b-vdW): 1.98 eV, direct, at Γ."]}, "run_times": {"this_calculation": ["VASP, optB86b-vdW single point, 2 runs (14 atoms): 50 s (54 k-points, spin-polarised, light settings) and 1.9 min (160 k-points) on 16 vCPUs (AMD EPYC).", "The learned potential PET-OMat, finite-difference Hessian to precondition DFT's relaxation (14 atoms): 15 s on 4 vCPUs (AMD EPYC).", "VASP, optB86b-vdW relaxation (14 atoms, 54 k-points, 3 steps): 2.4 min on 16 vCPUs (AMD EPYC).", "VASP, optB86b-vdW single point with band energies (14 atoms, 72 k-points, bands at 70 k-points): 1.9 min on 16 vCPUs (AMD EPYC).", "Together these used 1.9 vCPU-hours."]}}